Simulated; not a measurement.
{"formula": "Y3Mg3PdAu2", "space_group": "P-62m", "property": "relaxed structure and formation energy", "method": {"name": "r²SCAN", "program": "our DFT code", "known_error": "On alloys and other crystals with few anions or none in our tests, it missed measured formation enthalpies by 0.05 eV per atom and volumes by 1.5% on average. Its competing phases and elements may have used one too. Put on one zero, their energies agreed within 0.13 meV per atom in nine of ten, but about one magnetic run in fifty ended in another state."}, "notes": ["A learned potential took the relaxation's first steps, and DFT finished it. No distortion of lower symmetry was looked for, except any that an order of spins or orbitals brings, so the crystal may be unstable against one.", "The values with spin–orbit coupling rest on a further run, with no atom moved. All the others leave it out. In our tests on six compounds, our DFT code and VASP differed by 0.01 eV per atom on average in the coupling's effect on the formation energy.", "The hull is built from a list of measured and predicted phases of these elements, in the same method. Most of those were relaxed by a learned potential and then loosely by DFT, which in a few left the potential's cell as it was.", "In our tests the cohesive energies of 22 transition metals missed by 0.4 eV per atom on average, and a compound carries its elements' errors in proportion.", "The states at the Fermi level are averaged over about 0.1 eV.", "The formation energy is relative to hcp Y (ferromagnetic in r²SCAN, unlike the real metal; the moments lower that metal by about 40 meV per Y atom), hcp Mg, fcc Pd (ferromagnetic in r²SCAN, unlike the real metal; the moments lower that metal by about 10 meV per Pd atom) and fcc Au.", "Our list of phases has no other structure of this formula, so none was compared."], "structure": {"cell": {"a": 7.555, "c": 4.068}, "sites": [["Y", "3f", 0.4105, 0, 0], ["Mg", "3g", 0.7594, 0, 0.5], ["Pd", "1a", 0, 0, 0], ["Au", "2d", "1/3", "2/3", 0.5]], "relaxed_in": "r²SCAN", "before_relaxation": {"source": "a calculated one from the Open Quantum Materials Database", "space_group": "P-62m", "cell": {"a": 7.564, "c": 4.089}, "sites": [["Y", "3f", 0.4092, 0, 0], ["Mg", "3g", 0.7584, 0, 0.5], ["Pd", "1a", 0, 0, 0], ["Au", "2d", "1/3", "2/3", 0.5]]}}, "values": {"formation_energy_eV_per_atom": -0.72, "energy_above_hull_meV_per_atom": 1, "cohesive_energy_eV_per_atom": 3.88, "band_gap_eV": 0.0, "states_at_fermi_level_per_eV_per_atom": 0.81, "unenhanced_sommerfeld_coefficient_mJ_per_K2_per_mol_of_atoms": 1.9, "density_g_per_cm3": 6.94, "volume_Å3_per_atom": 22.34, "magnetic_order": "none", "formation_energy_with_spin_orbit_eV_per_atom": -0.743, "band_gap_with_spin_orbit_eV": 0.0, "states_at_fermi_level_with_spin_orbit_per_eV_per_atom": 0.8, "dimensions_of_bonding": 3, "is_polar": false, "nearest_neighbours_Å": {"Mg–Pd": 2.73, "Mg–Au": 2.93, "Y–Au": 3.06}, "neighbours": {"Y": "4 Au at 3.06 Å, 1 Pd at 3.10 Å and 6 Mg (2 at 3.33 and 4 at 3.38 Å)", "Mg": "2 Pd at 2.73 Å, 2 Au at 2.93 Å, 2 Mg at 3.15 Å and 6 Y (2 at 3.33 and 4 at 3.38 Å)", "Pd": "6 Mg at 2.73 Å and 3 Y at 3.10 Å", "Au": "3 Mg at 2.93 Å and 6 Y at 3.06 Å"}, "shortest_distances_of_other_pairs_Å": {"Y–Y": 3.95}, "lowest_mixture_of_other_formulas": [{"formula": "YMgAu", "space_group": "P-62m", "share_of_atoms": 0.667, "formation_energy_eV_per_atom": -0.738, "structure_is_from": "the Materials Project"}, {"formula": "YMgPd", "space_group": "P-62m", "share_of_atoms": 0.333, "formation_energy_eV_per_atom": -0.688, "structure_is_from": "the Materials Project"}], "energy_above_that_mixture_meV_per_atom": 1}, "notes_on_the_results": {"notes": ["The relaxed crystal is itself among the listed phases, one from OQMD.", "No lower state came from starting with parallel or opposed spins."]}, "run_times": {"relaxation_and_ground_state": ["The learned potential PET-MAD, first guess at the structure, which DFT may not use (9 atoms): 16 s on 4 vCPUs (Intel Xeon).", "Our DFT code, r²SCAN single point, 10 runs (9 atoms): from 8 s (250 k-points, light settings) to 45 s (225 k-points, spin-polarised, light settings) on 4 vCPUs (AMD EPYC), summing to 3.3 min.", "Our DFT code, r²SCAN single point, 4 runs (18 atoms, spin-polarised, light settings): from 15 s (5×5×5 k-mesh) to 43 s (180 k-points) on 16 vCPUs (AMD EPYC), summing to 2.0 min.", "Our DFT code, r²SCAN relaxation (9 atoms, 225 k-points, 6 steps): 31 s on 4 vCPUs (AMD EPYC).", "Our DFT code, r²SCAN relaxation (9 atoms, 588 k-points, 4 steps): 14 s on 16 vCPUs (AMD EPYC).", "Our DFT code, r²SCAN single point with band energies (9 atoms, 270 k-points, bands at 120 k-points): 14 s on 16 vCPUs (AMD EPYC).", "Our DFT code, r²SCAN single point with density of states (9 atoms, 112 k-points, 896-point k-mesh for the density of states): 28 s on 4 vCPUs (AMD EPYC).", "Our DFT code, r²SCAN+SOC single point with density of states (9 atoms, 112 k-points, 896-point k-mesh for the density of states): 30 s on 16 vCPUs (AMD EPYC).", "Together these used 65 vCPU-minutes."]}}